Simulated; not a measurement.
{"property": "XPS core-level shifts at a defect", "host": "wurtzite AlN", "formula": "AlN", "space_group": "P6_3mc", "defect": "C on a site of N next to Ca on a site of Al", "symbol": "C_N–Ca_Al(0)", "charge": 0, "series": ["Core-level shifts of Ca in wurtzite AlN", "Core-level shifts of the host's atoms around a guest on a site of N next to Ca on a site of Al in wurtzite AlN"], "method": "Every value is calculated by DFT, and not measured, in the plane-wave PAW program VASP 6.6.1. The cell has 160 sites, on a lattice from r²SCAN in our DFT code, with one mean-value k-point, a cutoff of 410 eV and the PAW files Al_GW, C, Ca_sv and N. The start is the lowest state of this charge in an earlier search of many sites, shapes and spins, in r²SCAN and HSE06. Its relaxation is in the meta-GGA r²SCAN, as a closed shell. That state's bonds, charges and core levels are used to choose at most three atoms, within 5.5 Å of the defect. On that structure, r²SCAN, the screened hybrid HSE06 and the GGA PBEsol give each one's binding energy as the difference of two total energies (ΔSCF), without and with a whole core hole. Its electron leaves the cell, the valence electrons relax, and the atoms and the other core electrons are held. The hole has no spin, and there is no spin–orbit coupling. Such an energy holds a constant of the PAW file, so only its shift is given, from a reference in the same supercell. Our own code aligns each cell with the perfect one by its far atoms' core levels, and takes out the potential of a charged defect's images, as Kumagai and Oba's point charges (Phys. Rev. B 89, 195205) in the crystal's calculated static permittivity. Bader charges are from critic2, with the smooth valence density summed in the whole density's basins, so they can differ from all-electron ones. The warm-ups start from neutral atoms' density, which in a charged cell draws a harmless warning from VASP's mixer (BRMIX).", "definitions": "A positive shift is to a higher binding energy. It's that between two peaks of one sample, with one Fermi level, in the limit of few defects. A defect that moves the Fermi level also moves all the peaks together, which isn't counted. A charged defect's own potential is counted, with no screening by free carriers or by a nearby defect of the other sign. The initial-state part is from the Kohn–Sham core level in the ground state, and the screening part is the rest, which is negative where the electrons screen the hole better than at the reference. The final state is the one that an SCF with a closed shell reached, and there are no satellites, widths or intensities. Few atoms lie beside a dilute defect, so a shift doesn't show that its peak could be seen. A small v is a vacancy.", "lab_check": "This method missed its lab check, whose mark was a mean miss of 25%. On 36 shifts of a host's atom with one or two known bonds changed, r²SCAN's mean miss was 0.63 eV, or 56% of the measured shifts' mean size (59% in HSE06 and 52% in PBEsol). Of the 34 that were measured at 0.3 eV or more, it gave 33 the right sign and 1 almost no shift, but it gave the smaller shift of Si–H in silicon the wrong sign. All are lines of O, C, Si, Ge or As, so no metal's line was checked, and none was measured at a lone defect in a bulk crystal. They are of the same bond at a surface, at an interface or in a film, where its strain, screening and charge differ. Our shift was too large in 13 of the 14 where our defect was charged (mostly O–H), and too small in 15 of the 22 where it was neutral. On 6 shifts between two forms of a guest, mostly in heavily doped or implanted samples, r²SCAN's mean miss was 2.55 eV (89%), with every sign right. Most of that miss is from two shifts in SiO₂ between forms of opposite charge, which it made about 2.5 times too large.", "known_error": "In our tests in r²SCAN, a cell about twice as large moved 35 shifts at 16 charged defects by a mean 0.02 eV (1.5% of their mean size) and at most 0.08, and 12 shifts at 6 neutral ones by a mean 0.04 eV (6%) and at most 0.15, at a deep defect in silicon. A cutoff of 600 eV with harder PAW files for the light elements moved 20 shifts by a mean 0.01 eV (0.7%). Like atoms' core levels in the perfect cells differ by up to 0.04 eV, and mostly by under 0.01, so a shift of under 0.1 eV means little. Searching 61 defects again, with three times the random moves, found a lower state at 7 of their 183 stable charges (4%).", "notes": ["In our tests on a few gas molecules, the frozen core of this PAW file for Al put two Al 2p shifts a mean 0.15 eV (12%) off all-electron ΔSCF's in PySCF."], "lines": [{"line": "C 1s", "atom": "C1", "which": "the defect's own C", "neighbours_in_r²SCAN": "3 Al at 1.94 to 2.00 Å and 1 Ca at 2.22 Å", "Bader_charge_in_r²SCAN_e": -1.83, "against": "the line of C_N(-1) in the same crystal", "no_value": {"r²SCAN": "With the core hole, the electrons didn't pass our tests of convergence."}}, {"line": "Ca 2p", "atom": "Ca2", "which": "the defect's own Ca", "neighbours_in_r²SCAN": "4 N at 2.20 to 2.89 Å and 1 C at 2.22 Å", "Bader_charge_in_r²SCAN_e": 1.38, "against": "the line of Ca_Al(-1) in the same crystal", "shift_eV": {"r²SCAN": 1.12, "HSE06": 1.23, "PBEsol": 0.98}, "agreement_between_methods": "The three methods agree on the sign. They span 0.25 eV, or 23% of their mean size.", "parts_in_r²SCAN_eV": {"initial_state": 1.44, "screening": -0.32}, "alignment_and_images_included_in_r²SCAN_eV": 0.41, "reference_sites_in_r²SCAN": [{"neighbours": "4 N at 2.19 to 2.25 Å", "Bader_charge_e": 1.39}]}, {"line": "Al 2p", "atom": "Al3", "which": "the Al whose bonds the defect changes most, or one of several such, which is on or near a site of its own, 1.9 Å from the nearest part of the defect", "neighbours_in_r²SCAN": "3 N at 1.86 to 1.88 Å and 1 C at 1.94 Å", "Bader_charge_in_r²SCAN_e": 2.37, "against": "the line of Al in the perfect crystal", "shift_eV": {"r²SCAN": -0.27, "HSE06": -0.14, "PBEsol": -0.31}, "agreement_between_methods": "The three methods agree on the sign. They span 0.17 eV, or 71% of their mean size.", "parts_in_r²SCAN_eV": {"initial_state": -0.09, "screening": -0.18}, "alignment_and_images_included_in_r²SCAN_eV": 0.02, "reference_sites_in_r²SCAN": [{"neighbours": "4 N at 1.89 to 1.90 Å", "Bader_charge_e": 2.4}]}], "structure_in_r²SCAN": {"shape": "One C lies 0.53 Å from a 4-fold site of N, with 3 Al at 1.94 to 2.00 Å and 1 Ca at 2.22 Å. One Ca lies on a 4-fold site of Al, with 4 N at 2.20 to 2.89 Å and 1 C at 2.22 Å. Those two atoms are 2.22 Å apart.", "largest_force_eV_per_Å": 0.03, "triplet_above_the_closed_shell_at_this_structure_and_k_point_eV": 0.37, "nearest_and_most_shifted_atoms": {"columns": "atom, x, y and z (Å from the defect's middle), Bader charge (e), and initial-state shift (eV; Al 2p, C 1s, Ca 2p and N 1s) from its own site in the perfect crystal, or for one of the defect's own atoms from its reference", "rows": ["C1 -0.930 -0.527 -0.295 -1.83 +4.09", "Ca2 0.930 0.527 0.296 +1.38 +1.44", "Al3 -2.165 0.719 0.523 +2.37 -0.09", "Al4 -0.481 -2.242 0.508 +2.37 -0.07", "Al5 -0.538 -0.316 -2.246 +2.37 +0.04", "N6 2.843 -0.413 -0.236 -2.28 -0.77", "N7 1.064 2.656 -0.231 -2.29 -0.81", "N8 1.056 0.604 2.546 -2.31 -0.66", "N9 -3.593 -0.286 -0.176 -2.30 +0.55", "N10 -2.056 -3.001 -0.173 -2.32 +0.41", "N11 1.074 0.614 -2.589 -2.39 +0.46", "N12 -2.072 0.641 -2.722 -2.39 +0.00", "N13 -0.479 -2.125 -2.720 -2.39 +0.01", "Al14 2.682 -0.315 -2.072 +2.40 -0.15", "Al15 1.072 2.473 -2.067 +2.40 -0.16", "N16 -2.051 0.639 2.387 -2.40 +0.13", "Al17 4.211 0.599 0.432 +2.40 -0.26", "Al18 2.630 3.338 0.430 +2.40 -0.30"]}, "references": {"C_N(-1)": "One C lies on a 4-fold site of N, with 4 Al at 1.89 to 1.91 Å.", "Ca_Al(-1)": "One Ca lies on a 4-fold site of Al, with 4 N at 2.19 to 2.25 Å."}, "primitive_cell_Å": ["3.1071 0.0000 0.0000", "-1.5536 2.6908 0.0000", "0.0000 0.0000 4.9789"], "supercell_matrix": [[-4, 0, 0], [1, -2, 2], [2, 5, 0]], "nearest_image_Å": 12.4}, "run_times": ["r²SCAN relaxation in VASP, with core levels and a triplet's single point, 3 runs (160 atoms): 406 to 696 s each on 16 vCPUs (AMD EPYC).", "r²SCAN relaxation of the perfect cell in VASP, with core levels (160 atoms): 205 s on 16 vCPUs (AMD EPYC).", "r²SCAN single point in VASP, and its Bader charges in critic2, 4 runs (160 atoms): 162 to 312 s each on 16 vCPUs (AMD EPYC).", "r²SCAN single points without a core hole and with each, in VASP, from a semilocal warm-up, 5 runs (160 atoms): 252 to 2,584 s each on 16 vCPUs (AMD EPYC).", "HSE06 single point without a core hole, in VASP, from a semilocal warm-up, 3 runs (160 atoms): 358 to 627 s each on 16 vCPUs (AMD EPYC, Intel Xeon).", "HSE06 single point with a core hole, in VASP, from a semilocal warm-up, 5 runs (160 atoms): 383 to 763 s each on 16 vCPUs (AMD EPYC, Intel Xeon).", "PBEsol single points without a core hole and with each, in VASP, from a semilocal warm-up, 4 runs (160 atoms): 89 to 725 s each on 16 vCPUs (AMD EPYC, Intel Xeon).", "PBEsol single point without a core hole, in VASP, from a semilocal warm-up (160 atoms): 59 s on 16 vCPUs (Intel Xeon)."]}